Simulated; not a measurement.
{"property": "formation energy and charge levels of a defect in a 2D semiconductor or insulator", "host": "monolayer HfSe₂ (1T)", "formula": "HfSe2", "defect": "the atoms of CH on a site of Se", "symbol": "CH_Se", "series": ["Groups on a site of Se, in monolayer HfSe₂, with what is put in changing", "Monolayers with CH on the site of an anion, with the host changing"], "method": "Plane-wave PAW DFT in our DFT code, on a free-standing monolayer that repeats only in its plane, with no symmetry and no vibrations. r²SCAN+rVV10 made 85 rough relaxations in a cell of 36 sites at one k-point, from different sites, remade bonds, random moves and net spins, and from the lowest neutral shapes among 120 relaxations in the learned potential PET-MAD and in another. r²SCAN+rVV10 relaxed the lowest few at each charge in the main cell of 108 sites at Γ, and HSE06, which has no dispersion here, relaxed the lowest few of those, and each charge's shape at the next. r²SCAN+rVV10 also tried HSE06's lowest. rev-vdW-DF2 relaxed only r²SCAN+rVV10's lowest, or failing that HSE06's. Each of these three functionals has its own lattice, which is held. Forces were brought under 0.025 eV/Å. The charges from −2 to +2 were tried. The screened hybrid is a single point on HSE06's structure. It is r²SCAN with a share of exact exchange that follows the sheet's calculated screening, from 8% at short range to 100% at long range. Spin–orbit coupling is only in the values that name it, which are single points with any moment along the normal. Each listed charge's lowest state in the main cell was tested by our DFT code's search for lower electronic states. A charged cell is corrected to a lone defect by our own form of the dielectric-slab correction (after Komsa and others, Phys. Rev. X 4, 031044), with r²SCAN+rVV10's static polarisabilities and the far atoms' potentials.", "lab_check_and_known_error": "This kind missed its lab check for levels, sites and ionisation energies, and passed it for the type of doping. The levels were measured by tunnelling in Mo and W dichalcogenides on substrates, while these sheets are free, and are themselves uncertain by 0.1 to 0.35 eV. With spin–orbit shifts added, HSE06's one-electron levels missed 21 measured depths by 0.30 eV on average (14% of the gap, against a mark of 10%), mostly by being shallower, and ordered 87% of clearly different pairs rightly. Its charge transition levels missed 12 by 0.29 eV (15%), the screened hybrid's by 0.27 (14%), and both ordered only 55% rightly. HSE06 had the measured type of doping in 24 of 26 cases, and the site, shape or spin in 10 of 14, some of them measured on thicker crystals, and two hosts' ionisation energies missed by 3% on average. Before doubtful measurements were set aside those were 25 of 29, 10 of 15 and, for three hosts, 6%. No formation energy was checked against a measurement. In r²SCAN+rVV10, and mostly in Mo and W dichalcogenides, a cell about twice as large moved formation energies and levels by 0.02 eV on average (under 1% of the mean energy or gap), though a shallow carrier's can move by 0.2. In that functional VASP repeated 49 formation energies to 0.02 eV on average (0.7% of their mean size), and 99 levels to under 0.01 eV (0.3% of the gap). In 59 cases from across this kind, a search with three times the starts found an HSE06 state that was over 0.1 eV lower (4% of a typical gap) at 10 of 195 charges, by up to 0.85 eV, though at none in a Mo or W dichalcogenide.", "definitions": "A defect counts as named while its guests stay near their sites and no other atom leaves its own by most of a bond. Other defects of the same atoms, such as swaps, weren't searched in full. Charge transition levels are thermodynamic, between the lowest shapes and spins found at each charge, and include the weakly screened energy of charging a sheet in vacuum. Of the band gaps, only the screened hybrid's and G₀W₀'s have that energy too, so a level just beyond another method's edge (a negative depth) can be inside a free sheet's gap. The screened hybrid's depths can be a few tenths of an eV too large, as its gap is mostly wider than G₀W₀'s and lacks spin–orbit coupling. A substrate or a dielectric would narrow the gap, and make donors and acceptors shallower. A carrier spreads over the cell if its mean weight on the outer half of the atoms is over 60% of that on all. A charge that is only such a carrier isn't counted, and a method that doesn't hold a charge has no value for its levels. A defect that is positive at mid-gap acts as a donor, and one that is negative as an acceptor, while a neutral one may still be a deep trap. There two charges are given where a level lies within 0.1 eV, and a neutral defect's spread carrier counts as given up. The screening length is 2π times the in-plane polarisability. One-electron levels are Kohn–Sham eigenvalues above that method's valence band, aligned by the far atoms with no charge correction. They're among the ten bands on either side of the last filled one, less those that spread over the cell. Without spin or spin–orbit coupling each holds two electrons. HSE06's solid reservoirs have r²SCAN+rVV10's cells, which are scaled to its own minimum unless they hold layers, chains or molecules. In a limit that is rich in one of the host's elements, the monolayer sets the other's, and no further compound is considered. A method in which the monolayer is unstable against its elements has no such limits. Heights count from the bent sheet, and nearest atoms are in Å from the defect's middle, with z along the normal. Moments are Hirshfeld's. A small v is a vacancy.", "notes": ["At the charge +2, r²SCAN+rVV10 didn't hold a further hole at the defect.", "At the charge -2, r²SCAN+rVV10 didn't hold a further electron at the defect.", "In HSE06 the charge +1 is stable over less than 0.15 eV, which is within the method's error."], "host_values": {"lattice_constants_Å": {"HSE06": [3.771], "r²SCAN+rVV10": [3.755], "rev-vdW-DF2": [3.75]}, "bonds_in_HSE06_Å": {"Hf–Se": [2.68]}, "band_gap_eV": {"HSE06": 1.36, "screened hybrid": 2.06, "r²SCAN+rVV10": 0.95, "rev-vdW-DF2": 0.57, "r²SCAN+rVV10 with spin–orbit coupling": 0.78, "G₀W₀ from r²SCAN, on HSE06's structure": 2.03}, "valence_band_from_the_vacuum_eV": {"HSE06": -6.14, "screened hybrid": -6.49, "r²SCAN+rVV10": -5.9, "rev-vdW-DF2": -5.69, "r²SCAN+rVV10 with spin–orbit coupling": -5.71}, "static_screening_length_in_r²SCAN+rVV10_Å": 133.8, "formation_energy_eV_per_formula_unit": {"HSE06": -4.65, "r²SCAN+rVV10": -4.4, "rev-vdW-DF2": -3.82}}, "formation_energy_when_neutral_eV": {"caution": "Some of these results are doubtful; see the notes after them.", "from graphite, H₂ gas and solid Se (P3_121)": {"HSE06": 3.23, "r²SCAN+rVV10": 2.87, "rev-vdW-DF2": 2.49}, "on the two limits": "They are lower bounds, since a guest's own compounds with the host's elements may form first, which can raise them by several eV.", "Hf-rich, with C from graphite and H from H₂ gas": {"HSE06": 0.9, "r²SCAN+rVV10": 0.67, "rev-vdW-DF2": 0.58}, "Se-rich, with C from graphite and H from H₂ gas": {"HSE06": 3.23, "r²SCAN+rVV10": 2.87, "rev-vdW-DF2": 2.49}, "notes_on_the_results": {"caution": ["A carrier spreads over the cell, so this value depends on the cell's size. In r²SCAN+rVV10 it moves by +0.26 eV from Γ to the zone's boundary."]}}, "charge_with_the_Fermi_level_at_mid_gap": {"HSE06": "-1", "screened hybrid": "-1", "r²SCAN+rVV10": "-1", "rev-vdW-DF2": "-1"}, "charges_stable_within_the_gap": {"HSE06": [1, 0, -1], "screened hybrid": [1, 0, -1]}, "charge_transition_levels": [{"transition": "(+1/0)", "caution": "Some of these results are doubtful; see the notes after them.", "from_the_vacuum_eV": {"HSE06": -6.01, "screened hybrid": -6.2, "r²SCAN+rVV10": -6.39, "rev-vdW-DF2": -6.46, "r²SCAN+rVV10 with spin–orbit coupling": -6.54}, "above_the_valence_band_eV": {"HSE06": 0.13, "screened hybrid": 0.29, "r²SCAN+rVV10": -0.49, "rev-vdW-DF2": -0.77, "r²SCAN+rVV10 with spin–orbit coupling": -0.83}, "below_the_conduction_band_eV": {"HSE06": 1.24, "screened hybrid": 1.76, "r²SCAN+rVV10": 1.45, "rev-vdW-DF2": 1.34, "r²SCAN+rVV10 with spin–orbit coupling": 1.61}, "notes_on_the_results": {"caution": ["A carrier spreads over the cell at one of the two charges, so this value depends on the cell's size. In r²SCAN+rVV10 it moves by +0.13 eV from Γ to the zone's boundary. At the charge +1 the carrier is lower when spread over the cell in r²SCAN+rVV10, where a higher state that holds it is counted."]}}, {"transition": "(0/-1)", "caution": "Some of these results are doubtful; see the notes after them.", "from_the_vacuum_eV": {"HSE06": -5.93, "screened hybrid": -5.95, "r²SCAN+rVV10": -5.72, "rev-vdW-DF2": -5.52, "r²SCAN+rVV10 with spin–orbit coupling": -5.54}, "above_the_valence_band_eV": {"HSE06": 0.21, "screened hybrid": 0.54, "r²SCAN+rVV10": 0.18, "rev-vdW-DF2": 0.18, "r²SCAN+rVV10 with spin–orbit coupling": 0.17}, "below_the_conduction_band_eV": {"HSE06": 1.15, "screened hybrid": 1.52, "r²SCAN+rVV10": 0.77, "rev-vdW-DF2": 0.39, "r²SCAN+rVV10 with spin–orbit coupling": 0.61}, "notes_on_the_results": {"caution": ["A carrier spreads over the cell, so this is a shallow, band-like level whose depth is mostly set by the cell's size, above all in the screened hybrid. In r²SCAN+rVV10 it moves by -0.22 eV from Γ to the zone's boundary."]}}], "agreement_of_the_methods": "HSE06, r²SCAN+rVV10 and rev-vdW-DF2 agree on the sign of the formation energy from the elements, and span 0.74 eV, or 23% of the largest. HSE06, screened hybrid, r²SCAN+rVV10 and rev-vdW-DF2 agree on its charge at mid-gap. From the vacuum, the 4 functionals' (+1/0) levels span 0.45 eV, or 33% of HSE06's gap. From the vacuum, the 4 functionals' (0/-1) levels span 0.43 eV, or 32% of HSE06's gap.", "states": [{"charge": 1, "method": "HSE06", "net_spin_μB": 0, "structure": "One C lies 1.31 Å inwards and 0.45 Å sideways from a site of Se, with 1 H at 1.11 Å, 1 Se at 2.06 Å and 3 Hf at 2.29 (×2) and 2.38 Å. One H lies 0.36 Å inwards and 1.00 Å sideways from a site of Se, with 1 C at 1.11 Å. The sheet bends by 0.1 Å across the cell.", "Bader_charges_e": ["C -1.23", "H +0.05"], "one_electron_levels_in_the_gap_eV": {"HSE06": [], "r²SCAN+rVV10 with spin–orbit coupling": []}, "charge_correction_eV": 0.44, "nearest_atoms": ["C 0.23 0.14 0.19", "H -0.23 -0.14 1.15", "Se -0.99 -0.56 -1.31", "Hf 0.87 -2.04 -0.10", "Hf -1.34 1.78 -0.10", "Hf 2.25 1.30 -0.30", "Se -1.11 -2.88 1.54", "Se -3.05 0.49 1.55", "Se 0.53 2.72 -1.79", "Se 2.62 -0.90 -1.79", "Hf -3.15 -1.81 0.16", "Se 2.40 3.46 1.36", "Se 4.19 0.36 1.36", "Se -1.23 3.74 1.54", "Se 2.62 -2.93 1.54"]}, {"charge": 0, "method": "HSE06", "net_spin_μB": 1, "structure": "One C lies 0.67 Å inwards from a site of Se, with 1 H at 1.10 Å and 3 Hf at 2.16 Å. One H lies 0.44 Å outwards from a site of Se, with 1 C at 1.10 Å.", "Bader_charges_e": ["C -1.57", "H +0.08"], "holes_spread_over_the_cell": 1, "one_electron_levels_in_the_gap_eV": {"HSE06": [], "r²SCAN+rVV10 with spin–orbit coupling": []}, "nearest_atoms": ["C 0.00 0.00 0.84", "H 0.00 0.00 1.95", "Hf -0.01 -1.99 -0.01", "Hf 1.72 0.99 -0.01", "Hf -1.73 0.99 -0.01", "Se -1.93 -1.12 -1.68", "Se 0.00 2.22 -1.67", "Se 1.92 -1.11 -1.68", "Se 1.86 -3.23 1.51", "Se 3.72 0.00 1.51", "Se -1.87 3.22 1.52", "Se -1.87 -3.23 1.51", "Se 1.86 3.22 1.52", "Se -3.73 -0.01 1.51"], "next_states_found": [{"higher_by_eV": {"HSE06": 1.03}, "net_spin_μB": 1, "structure": "One C lies 1.30 Å inwards and 0.45 Å sideways from a site of Se, with 1 H at 1.11 Å, 1 Se at 2.06 Å and 3 Hf at 2.30 (×2) and 2.38 Å. One H lies 0.35 Å inwards and 1.00 Å sideways from a site of Se, with 1 C at 1.11 Å."}]}, {"charge": -1, "method": "HSE06", "net_spin_μB": 0, "structure": "One C lies 0.67 Å inwards from a site of Se, with 1 H at 1.10 Å and 3 Hf at 2.16 Å. One H lies 0.43 Å outwards from a site of Se, with 1 C at 1.10 Å.", "Bader_charges_e": ["C -1.57", "H +0.07"], "one_electron_levels_in_the_gap_eV": {"HSE06": [], "r²SCAN+rVV10 with spin–orbit coupling": []}, "charge_correction_eV": 0.43, "nearest_atoms": ["C 0.00 -0.01 0.83", "H 0.00 0.01 1.94", "Hf 0.00 -2.00 -0.02", "Hf -1.72 0.98 -0.02", "Hf 1.72 0.98 -0.02", "Se 0.00 2.21 -1.68", "Se -1.93 -1.13 -1.68", "Se 1.93 -1.13 -1.68", "Se -1.86 3.21 1.51", "Se 1.86 -3.24 1.51", "Se 3.73 -0.01 1.51", "Se -3.72 -0.01 1.51", "Se -1.86 -3.24 1.51", "Se 1.87 3.21 1.51"]}], "lowest_neutral_shapes_of_the_search": [{"method": "r²SCAN+rVV10, roughly, in the small cell", "above_the_lowest_eV": 0.0, "net_spin_μB": 1, "structure": "One C lies 0.68 Å inwards from a site of Se, with 1 H at 1.11 Å and 3 Hf at 2.17 and 2.22 (×2) Å. One H lies 0.42 Å outwards and 0.16 Å sideways from a site of Se, with 1 C at 1.11 Å."}, {"method": "r²SCAN+rVV10, roughly, in the small cell", "above_the_lowest_eV": 1.32, "net_spin_μB": 1, "structure": "One C lies 0.81 Å inwards from a site of Se, with 1 H at 1.17 Å and 3 Hf at 2.15 Å. One H lies 1.98 Å inwards from a site of Se, with 1 C at 1.17 Å and 3 Hf at 2.08 Å."}], "run_times": ["r²SCAN+rVV10 single point in our DFT code (36 atoms): 17 s on 4 vCPUs (AMD EPYC).", "r²SCAN+rVV10 rough relaxations of the search, up to eight in turn, in our DFT code, 17 runs (37 atoms): 59 to 1,134 s each on 4 vCPUs (AMD EPYC 9755).", "relaxations with a learned potential, and not DFT (37 atoms): 11 s on one shared H100.", "relaxations with the learned potential PET-MAD, and not DFT (37 atoms): 121 s on 16 vCPUs (AMD EPYC).", "r²SCAN+rVV10 single point in our DFT code, 5 runs (108 to 109 atoms): 94 to 343 s each on 16 vCPUs (AMD EPYC, AMD EPYC 9755).", "r²SCAN+rVV10 relaxation in our DFT code, in which at least one calculation stopped for want of memory, 4 runs (109 atoms): 566 to 1,744 s each on 16 vCPUs (AMD EPYC 9755, Intel Xeon 6975P-C).", "r²SCAN+rVV10 relaxation in our DFT code, 4 runs (109 atoms): 21 to 37 s each on one H100.", "r²SCAN+rVV10 relaxation in our DFT code, 3 runs (109 atoms): 292 to 418 s each on 16 vCPUs (AMD EPYC 9755).", "HSE06 single point in our DFT code (108 atoms): 19 s on one H100.", "HSE06 relaxation in our DFT code, 6 runs (109 atoms): 19 to 41 s each on one H100.", "HSE06 search for a lower electronic state in our DFT code, 3 runs (109 atoms): 96 to 106 s each on one H100.", "r²SCAN+rVV10 search for a lower electronic state in our DFT code, in which at least one calculation stopped for want of memory, 2 runs (109 atoms): 611 to 612 s each on 16 vCPUs (AMD EPYC 9755).", "r²SCAN+rVV10 search for a lower electronic state in our DFT code, 2 runs (109 atoms): 24 to 26 s each on one H100.", "screened hybrid single point in our DFT code (108 atoms): 45 s on one H200.", "screened hybrid single point with a search for a lower electronic state in our DFT code, 3 runs (109 atoms): 92 to 321 s each on one H100.", "rev-vdW-DF2 single point in our DFT code (108 atoms): 130 s on 16 vCPUs (AMD EPYC).", "rev-vdW-DF2 relaxation with a search for a lower electronic state in our DFT code, 3 runs (109 atoms): 247 to 705 s each on 16 vCPUs (AMD EPYC 9755, Intel Xeon 6975P-C).", "r²SCAN+rVV10 spin–orbit single point in our DFT code (108 atoms): 25 s on one H200.", "r²SCAN+rVV10 spin–orbit single point with a search for a lower electronic state in our DFT code, 3 runs (109 atoms): 37 to 86 s each on one H100.", "r²SCAN+rVV10 search for a lower electronic state in our DFT code (109 atoms): 963 s on 16 vCPUs (Intel Xeon 6975P-C)."]}